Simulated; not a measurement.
{"formula": "KTlCoCl4", "space_group": "P2_1/m", "property": "magnetic ordering temperature, exchange couplings and magnons", "method": {"name": "r²SCAN+U+rVV10 (U = 2.3 eV on Co) fit to collinear orders' energies, with a classical Monte Carlo", "program": "The DFT code and UppASD 6.0.2", "known_error": "On oxides and fluorides with a U it was mostly too low, and came within a quarter of the measured ordering temperature for 7 of 9 in our first test but only 1 of 11 in a second, where it gave 0.1 to 2 times the measured one, and it was far too high for a ferromagnetic iodide."}, "notes": ["These values belong to the calculated collinear order, which may well not be the real one, and another order would have others.", "The couplings are from the energies of collinear orders, with the relaxed crystal held. 17 runs were made, in cells of up to 28 atoms. The k-meshes have 12 to 24 points.", "The Curie–Weiss temperature is much rougher than an ordering temperature, and can have the wrong sign where couplings compete.", "A coupling's neighbours are the number of such pairs that an atom of its first site has, on average.", "With the same couplings, quantum spins S would have mean-field and Curie–Weiss temperatures (S + 1)/S times as large as these classical ones.", "With a U the couplings and magnons may still be too strong. Classical spins order too low, which can hide that in the temperature.", "The values leave out spin–orbit coupling.", "The remaining notes are on the crystal's structure and ground state.", "In our tests on five chlorides and bromides, the gap in r²SCAN with a U was up to 1.5 eV too narrow.", "r²SCAN+U+rVV10 can choose the wrong magnetic order, or give one to a crystal that really has none."], "values": {"neel_temperature_K": 1.1, "mean_field_temperature_K": 3.6, "curie_weiss_temperature_K": -4.8, "model_keeps_the_order": null, "magnon_bandwidth_meV": null, "mean_spins_with_what_they_induce_μB": {"Co": 3.0}, "chief_couplings": [{"pair": "Co–Co", "distance_Å": 5.6, "neighbours": 2, "spins": "half opposed", "J_meV": -0.06}, {"pair": "Co–Co", "distance_Å": 6.55, "neighbours": 2, "spins": "half opposed", "J_meV": -0.09}, {"pair": "Co–Co", "distance_Å": 6.65, "neighbours": 2, "spins": "opposed", "J_meV": -0.06}, {"pair": "Co–Co", "distance_Å": 6.92, "neighbours": 2, "spins": "opposed", "J_meV": -0.4}, {"pair": "Co–Co", "distance_Å": 8.14, "neighbours": 2, "spins": "half opposed", "J_meV": -0.01}]}, "structure": {"cell": {"a": 6.647, "b": 6.922, "c": 8.994, "beta": 110.65}, "sites": [["K", "2e", 0.1918, 0.25, 0.4139], ["Tl", "2e", 0.3188, 0.25, 0.969], ["Co", "2e", 0.7115, 0.25, 0.7827], ["Cl", "2e", 0.8835, 0.25, 0.0527], ["Cl", "2e", 0.9376, 0.25, 0.6447], ["Cl", "4f", 0.5133, 0.494, 0.2877]], "relaxed_in": "r²SCAN+U+rVV10 (U = 2.3 eV on Co)", "starting_structure": "a calculated one from the Alexandria database"}, "ground_state": {"method": "r²SCAN+U+rVV10", "program": "dft", "energy_above_hull_meV_per_atom": 16, "magnetic_order": "antiferromagnetic"}, "notes_on_the_results": {"notes": ["They are fitted to E = −Σ J e·e over pairs of unit vectors, so a positive J favours parallel spins. There are 7 couplings, out to 9.0 Å, which take in those of longer bonds. Of the couplings, 2 are too small to tell from none, and taken as none. The fit misses the energies by 0.00 meV per spin, where those energies span 1.1 meV per spin.", "All of one atom's couplings add up to: Co +0.92 meV. In such a sum each counts as positive where it favours this order. In the model, parallel spins lie 1.1 meV per spin above this order, with the structure held.", "Cooling periodic samples in UppASD finds nothing that counts as another order, but minimising the model's energy in our own scripts finds a coplanar state, such as a spiral, under 0.01 meV per spin below this order. That gain is 0.1% of that state's energy. In that state the Co–Co pairs at 6.55 Å that are parallel in this order have a mean cosine of −0.03, and the Co–Co pairs at 6.55 Å that are opposed in this order have a mean cosine of −0.03. The gain is under twice what the fit misses its own energies by, so it doesn't show which state is really lower.", "In a classical Monte Carlo (UppASD) a sample that wasn't shaped for the lower state orders at 1.1 K, against 3.6 K in mean field. That state isn't the collinear order that was calculated, but is nearly level with it and has no net moment either, so those temperatures are taken for the crystal's. In one direction its order has next to no stiffness, since its layers or chains are hardly coupled or since couplings cancel, and a lone layer or chain of such spins never quite orders. So the Monte Carlo's figure is only an estimate: the temperature at which the order spreads across the finite sample that was simulated, or across one of its layers. Whether and where the real crystal orders would depend on its anisotropy and on quantum fluctuations, which are left out."]}, "run_times": {"this_property": ["r²SCAN+U+rVV10 single point, 15 runs (28 atoms, spin-polarised): from 12 s to 31 s (both of those: 18 k-points) on 16 vCPUs, summing to 4.7 min.", "r²SCAN+U+rVV10 single point, 2 runs (14 atoms, 24 k-points, spin-polarised): 13 to 18 s each on 4 vCPUs (Intel Xeon).", "UppASD, classical Heisenberg Monte Carlo temperature scan with the model's ground state and spin waves (4 spins and 20 couplings per cell, supercells of some thousands of spins): 30 s on 16 vCPUs (Intel Xeon).", "Together these used 85 vCPU-minutes."]}}